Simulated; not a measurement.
{"formula": "BaPdAuGaSn", "space_group": "P4/nmm", "property": "optical response and colour of a metal", "method": {"name": "r²SCAN", "program": "dft", "known_error": "In our tests on 21 metals, its reflectance near 633 nm missed the measured one by 4 percentage points in the median, but by 19 to 28 in copper, TiN and AuAl₂, and in an earlier test by 38 in VN."}, "notes": ["The spectrum is that of independent particles, without local fields or spin–orbit coupling. The free electrons' damping isn't calculated, but taken as 0.1 eV. The transitions between bands are smeared by 0.1 eV, and their lifetimes, which would smooth peaks and dips, are left out.", "A reflectance is a flat surface's at normal incidence, and the colour is that of its mirror reflection in daylight. They and ε are means over polarisations. The film is free-standing and has that mean ε, and the sunlight is AM1.5G. The sphere is far smaller than the wavelength, and a value for a range is a mean over photon energy. The dip is the lowest clear local minimum from 390 to 750 nm, and its place is only rough.", "r²SCAN puts the filled d bands of Au too high, so any transitions from them begin too low, in a true metal by some tenths of an eV.", "The lowest plasmon is taken as the first energy at which ε₁ rises through zero with an ε₂ under 2, or under 5 if that zero is sharp. The strongest peak of energy loss can lie far higher. Over 8 eV ε₁ often grazes zero, so the plasmon can be many eV wide, and another zero could have counted. Its energy hasn't been tested against measurement."], "values": {"unscreened_plasma_energy_of_free_electrons_eV": 4.46, "least_unscreened_plasma_energy_over_polarisations_eV": 2.32, "polarisation_of_plasmon_and_onset": "across c", "lowest_plasmon_eV": 11.5, "interband_onset_eV": null, "reflectance_percent": {"450 nm": 51, "550 nm": 61, "633 nm": 64, "650 nm": 65}, "permittivity_at_633_nm": {"ε1": -9.4, "ε2": 15}, "dip_in_reflectance": {"wavelength_nm": 400, "reflectance_percent": 37}, "interband_ε2": {"0.5 eV": 36, "0.75 eV": 30, "1 eV": 44, "1.25 eV": 40, "1.5 eV": 21, "2 eV": 14, "3 eV": 5.5, "5 eV": 6.9}, "plasmonic_quality_−ε1/ε2_at_633_nm": 0.63, "colour_CIELAB": {"L*": 83, "a*": -3, "b*": 9, "C*": 10}, "sunlight_absorbed_by_an_opaque_piece_percent": 36, "daylight_through_a_10_nm_film_percent": 32, "width_of_hyperbolic_range_eV": 0.0, "absorption_of_a_small_sphere_in_water_um2_per_um3": {"400 to 700 nm": 27, "700 to 1350 nm": 4.6}, "mean_interband_ε2_from_800_to_2500_nm": 34}, "structure": {"origin_choice": 2, "cell": {"a": 4.664, "c": 10.839}, "sites": [["Ba", "2c", 0.25, 0.25, 0.233], ["Pd", "2a", 0.75, 0.25, 0], ["Au", "2c", 0.25, 0.25, 0.6591], ["Ga", "2c", 0.25, 0.25, 0.9012], ["Sn", "2b", 0.75, 0.25, 0.5]], "relaxed_in": "r²SCAN", "starting_structure": "a calculated one from the Open Quantum Materials Database"}, "ground_state": {"method": "r²SCAN", "program": "dft", "energy_above_hull_meV_per_atom": 57, "magnetic_order": "none"}, "notes_on_the_results": {"notes": ["The free electrons' plasma energy is 4.46 eV (5.2 across c and 2.3 along c). The plasmon is given for light polarised across c, where the crystal conducts best. With the transitions between bands, the lowest plasmon lies at 11.50 eV, where that polarisation's ε₁ rises through zero and ε₂, with the free electrons' part, is 1.1.", "Up to 8 eV, the mean ε₂ of the transitions between bands has local peaks of 47 at 1.1 eV and 8.4 at 4.0 eV. For light polarised across c, the ε₂ of the transitions between bands is already over 1 at 0.3 eV, the lowest energy that is looked at, so no onset is given. A clear window, in which it stays under 1 just above the plasmon, is looked for only where the plasmon lies under 5 eV.", "The absorption of a small sphere of it in water has no strong, clear peak between 0.5 and 5 eV, but rises to 75 μm² per μm³ by 5 eV. The sphere's plasmon needs ε₁ near −3.5 and a small ε₂.", "From 2.82 eV to 4.22 eV, ε₁ is negative for one polarisation and positive for another, and that is the widest of several such stretches. But to count as hyperbolic it has to be larger in size than ε₂ in both, and no such range is 0.05 eV wide. Within that stretch it comes nearest at 3.01 eV, where ε is −3.1 + 6.0i across c and 2.3 + 4.7i along c."]}, "run_times": {"this_property": ["r²SCAN single point with independent-particle optics (10 atoms, 256 k-points, 128-point k-mesh for the optics, 162 bands, k·p interpolation between the k-points): 1.9 min on 4 vCPUs (AMD EPYC)."]}}